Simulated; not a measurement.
{"formula": "SrNi6Sn6", "space_group": "Immm", "property": "Bader charges", "method": {"name": "r²SCAN, with Bader's analysis of the density", "program": "our DFT code", "known_error": "In our tests on over 100 crystals, our DFT code's and VASP's mean charges of an element differed by 0.01 e in the median, and by about 0.3 e at most, in perchlorates, where our DFT code's match a calculation with all the electrons."}, "notes": ["Sites are numbered by element in the order of the structure's list, and are given only where an element's atoms differ by 0.05 e or more.", "A Bader charge is not an oxidation state: in a salt it's usually smaller, and in an alloy it also counts how the atoms share the space.", "Our own script averages the atoms' charges, and gives any maximum of the density on a bond between two like atoms of a non-metal or metalloid to those atoms.", "Electrons between the atoms, as in an electride, count as an atom's unless the density has a maximum there.", "The values leave out spin–orbit coupling."], "values": {"mean_charges_e": {"Sr": 1.22, "Ni": -0.3, "Sn": 0.09}, "charges_of_unlike_sites_e": {"Sn1": 0.04, "Sn2": 0.2, "Sn3": 0.04}, "mean_basin_volumes_Å3": {"Sr": 16.2, "Ni": 13.8, "Sn": 20.2}}, "structure": {"cell": {"a": 5.427, "b": 8.68, "c": 9.361}, "sites": [["Sr", "2a", 0, 0, 0], ["Ni", "4h", 0, 0.2497, 0.5], ["Ni", "8k", 0.25, 0.25, 0.25], ["Sn", "4g", 0, 0.3388, 0], ["Sn", "4i", 0, 0, 0.3386], ["Sn", "4j", 0.5, 0, 0.1733]], "relaxed_in": "r²SCAN", "starting_structure": "a calculated one from the Alexandria database"}, "ground_state": {"method": "r²SCAN", "program": "our DFT code", "energy_above_hull_meV_per_atom": 128, "magnetic_order": "none"}, "run_times": {"this_property": ["Our DFT code, r²SCAN single point with Bader charges (13 atoms, 500 k-points): 25 s on 16 vCPUs (Intel Xeon)."]}}